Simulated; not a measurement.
{"series": "surface segregation, as the crystal changes (dopant: P; its sublattice: anion sites; face: (110); cover: none)", "what_changes": "the crystal", "about": "These values are gathered from the members' own records, and the series may have further members that aren't given here. A pair of members is compared in the methods that have both. The methods disagree on it if two put it in opposite orders, each by more than any stated margin, and it's otherwise too close to tell if one is within that margin. Signs are counted likewise. A percentage is null where the mean size is within the margin. Agreement between methods doesn't show that they're right.", "quantities": [{"quantity": "the segregation energy from a deep layer to the lowest site in the outermost layer of the atoms that it replaces, with any cover left in place, in eV", "methods_and_checks": ["Plane-wave PAW DFT on slabs in the DFT code, with no zero-point terms. The structures were relaxed with r²SCAN+rVV10, and any other method is a single point on those. This sort of step missed our check against measurements. Against 6 measured segregation enthalpies on Si(001) and Ge(001), r²SCAN+rVV10 was off by 0.29 eV on average (53% of their mean size), and too low in 4. On the same structures the error was 0.30 eV (53%) in HSE06-D3(BJ), 0.26 eV (47%) in rev-vdW-DF2, 0.28 eV (51%) in RPBE. Of 9 differences over 0.3 eV between those cases, r²SCAN+rVV10 had the right sign in 8, and was off by 0.39 eV (72%) on average. The references are all one laboratory's, from growth that may not have reached equilibrium, and no compound was checked. RPBE has no dispersion term, so can put a state that dispersion binds, as it does a large adsorbed molecule, far too high. The methods' agreement is therefore also counted without it. "], "members": [{"member": "AlAs", "r²SCAN+rVV10": 0.17, "HSE06-D3(BJ)": 0.15, "rev-vdW-DF2": 0.22, "RPBE": 0.22, "ωB97M-V": 0.15}, {"member": "AlSb", "r²SCAN+rVV10": 0.17, "HSE06-D3(BJ)": 0.1, "rev-vdW-DF2": 0.24, "RPBE": 0.22, "ωB97M-V": 0.12}, {"member": "GaAs", "r²SCAN+rVV10": 0.2, "HSE06-D3(BJ)": 0.17, "rev-vdW-DF2": 0.24, "RPBE": 0.23, "ωB97M-V": 0.18}, {"member": "GaSb", "r²SCAN+rVV10": 0.15, "HSE06-D3(BJ)": 0.08, "rev-vdW-DF2": 0.23, "RPBE": 0.21}, {"member": "InAs", "r²SCAN+rVV10": 0.18, "HSE06-D3(BJ)": 0.16, "rev-vdW-DF2": 0.21, "RPBE": 0.21, "ωB97M-V": 0.17}, {"member": "InSb", "r²SCAN+rVV10": 0.21, "HSE06-D3(BJ)": 0.14, "rev-vdW-DF2": 0.25, "RPBE": 0.24, "ωB97M-V": 0.15}], "agreement": {"margin": 0.03, "all methods but RPBE": {"on_each_member's_sign": {"agree": 6, "disagree": 0}, "on_each_pair's_order": {"agree": 0, "disagree": 0, "too_close_to_tell": 15}}, "all methods": {"on_each_member's_sign": {"agree": 6, "disagree": 0}, "on_each_pair's_order": {"agree": 0, "disagree": 0, "too_close_to_tell": 15}}, "HSE06-D3(BJ) against r²SCAN+rVV10": {"on_each_member's_sign": {"agree": 6, "disagree": 0}, "on_each_pair's_order": {"agree": 3, "disagree": 0, "too_close_to_tell": 12}, "mean_difference": -0.0467, "mean_absolute_difference_as_percent_of_the_mean_size": 25.9, "mean_absolute_difference_in_changes_between_members_as_percent_of_their_mean_size": null}, "rev-vdW-DF2 against r²SCAN+rVV10": {"on_each_member's_sign": {"agree": 6, "disagree": 0}, "on_each_pair's_order": {"agree": 0, "disagree": 0, "too_close_to_tell": 15}, "mean_difference": 0.0517, "mean_absolute_difference_as_percent_of_the_mean_size": 28.7, "mean_absolute_difference_in_changes_between_members_as_percent_of_their_mean_size": null}, "ωB97M-V against r²SCAN+rVV10": {"on_each_member's_sign": {"agree": 5, "disagree": 0}, "on_each_pair's_order": {"agree": 0, "disagree": 0, "too_close_to_tell": 10}, "mean_difference": -0.032, "mean_absolute_difference_as_percent_of_the_mean_size": 17.2, "mean_absolute_difference_in_changes_between_members_as_percent_of_their_mean_size": null}, "RPBE against r²SCAN+rVV10": {"on_each_member's_sign": {"agree": 6, "disagree": 0}, "on_each_pair's_order": {"agree": 0, "disagree": 0, "too_close_to_tell": 15}, "mean_difference": 0.0417, "mean_absolute_difference_as_percent_of_the_mean_size": 23.1, "mean_absolute_difference_in_changes_between_members_as_percent_of_their_mean_size": null}}}, {"quantity": "the segregation energy from a deep layer to the lowest site in the second outermost layer of the atoms that it replaces, with any cover left in place, in eV", "methods_and_checks": ["Plane-wave PAW DFT on slabs in the DFT code, with no zero-point terms. The structures were relaxed with r²SCAN+rVV10, and any other method is a single point on those. This sort of step missed our check against measurements. Against 6 measured segregation enthalpies on Si(001) and Ge(001), r²SCAN+rVV10 was off by 0.29 eV on average (53% of their mean size), and too low in 4. On the same structures the error was 0.30 eV (53%) in HSE06-D3(BJ), 0.26 eV (47%) in rev-vdW-DF2, 0.28 eV (51%) in RPBE. Of 9 differences over 0.3 eV between those cases, r²SCAN+rVV10 had the right sign in 8, and was off by 0.39 eV (72%) on average. The references are all one laboratory's, from growth that may not have reached equilibrium, and no compound was checked. RPBE has no dispersion term, so can put a state that dispersion binds, as it does a large adsorbed molecule, far too high. The methods' agreement is therefore also counted without it. "], "members": [{"member": "AlAs", "r²SCAN+rVV10": 0.0, "HSE06-D3(BJ)": -0.01, "rev-vdW-DF2": 0.0, "RPBE": 0.0, "ωB97M-V": -0.01}, {"member": "AlSb", "r²SCAN+rVV10": -0.08, "HSE06-D3(BJ)": -0.11, "rev-vdW-DF2": -0.06, "RPBE": -0.07, "ωB97M-V": -0.09}, {"member": "GaAs", "r²SCAN+rVV10": 0.0, "HSE06-D3(BJ)": -0.01, "rev-vdW-DF2": 0.01, "RPBE": 0.01, "ωB97M-V": -0.01}, {"member": "GaSb", "r²SCAN+rVV10": -0.09, "HSE06-D3(BJ)": -0.12, "rev-vdW-DF2": -0.05, "RPBE": -0.05}, {"member": "InAs", "r²SCAN+rVV10": 0.0, "HSE06-D3(BJ)": -0.01, "rev-vdW-DF2": 0.01, "RPBE": 0.0, "ωB97M-V": 0.0}, {"member": "InSb", "r²SCAN+rVV10": -0.05, "HSE06-D3(BJ)": -0.08, "rev-vdW-DF2": -0.02, "RPBE": -0.02, "ωB97M-V": -0.08}], "agreement": {"margin": 0.03, "all methods but RPBE": {"on_each_member's_sign": {"agree": 2, "disagree": 0, "too_close_to_tell": 4}, "on_each_pair's_order": {"agree": 6, "disagree": 0, "too_close_to_tell": 9}}, "all methods": {"on_each_member's_sign": {"agree": 2, "disagree": 0, "too_close_to_tell": 4}, "on_each_pair's_order": {"agree": 6, "disagree": 0, "too_close_to_tell": 9}}, "HSE06-D3(BJ) against r²SCAN+rVV10": {"on_each_member's_sign": {"agree": 3, "disagree": 0, "too_close_to_tell": 3}, "on_each_pair's_order": {"agree": 10, "disagree": 0, "too_close_to_tell": 5}, "mean_difference": -0.02, "mean_absolute_difference_as_percent_of_the_mean_size": 54.5, "mean_absolute_difference_in_changes_between_members_as_percent_of_their_mean_size": 24.3}, "rev-vdW-DF2 against r²SCAN+rVV10": {"on_each_member's_sign": {"agree": 2, "disagree": 0, "too_close_to_tell": 4}, "on_each_pair's_order": {"agree": 6, "disagree": 0, "too_close_to_tell": 9}, "mean_difference": 0.0183, "mean_absolute_difference_as_percent_of_the_mean_size": 50.0, "mean_absolute_difference_in_changes_between_members_as_percent_of_their_mean_size": 36.5}, "ωB97M-V against r²SCAN+rVV10": {"on_each_member's_sign": {"agree": 2, "disagree": 0, "too_close_to_tell": 3}, "on_each_pair's_order": {"agree": 6, "disagree": 0, "too_close_to_tell": 4}, "mean_difference": -0.012, "mean_absolute_difference_as_percent_of_the_mean_size": null, "mean_absolute_difference_in_changes_between_members_as_percent_of_their_mean_size": 28.6}, "RPBE against r²SCAN+rVV10": {"on_each_member's_sign": {"agree": 2, "disagree": 0, "too_close_to_tell": 4}, "on_each_pair's_order": {"agree": 6, "disagree": 0, "too_close_to_tell": 9}, "mean_difference": 0.015, "mean_absolute_difference_as_percent_of_the_mean_size": 40.9, "mean_absolute_difference_in_changes_between_members_as_percent_of_their_mean_size": 39.2}}}]}